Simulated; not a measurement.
{"material": "ZnS with Mg on 41.7% of the cation sites, stress-free", "series": ["Wurtzites with 20 Mg on cation sites, in a cell of 48 formula units, stress-free: the host changes", "ZnS with n Mg on cation sites, in a cell of 48 formula units, stress-free: the number n changes", "ZnS with 20 X on cation sites, in a cell of 48 formula units, stress-free: the element X changes"], "method": "Plane-wave PAW DFT in our DFT code, with static nuclei, in a neutral periodic cell of 48 formula units, Zn28Mg20S48. Structures were searched with the learned potential PET-MAD, which also proposed the steps, and relaxed on r²SCAN+rVV10's forces at the k-point (¼, ¼, ¼). Values in r²SCAN, PBEsol and LDA are each relaxed again in that functional, on its own lattice, and HSE06's are single points on the r²SCAN+rVV10 structures. Energies, gaps and charges are taken on four k-points that include Γ, after a search for lower electronic states, which also tries spin in the main method, and in the others if the gap is narrow. A gap is between the last filled and the first empty level there, a defect's included. The smooth cutoff is centred at 570 eV, or 510 eV in HSE06. The cell's size and c/a are free, and it keeps its hexagonal shape. The cations are in one fixed quasi-random arrangement. Coordinations are Hoppe's effective ones, with their weighted bond lengths. The dopants' and vacancies' sites aren't searched again in the reversed state, so it can differ in energy. Uniform reversal is a climbing elastic band on which the columns of atoms along c are held in step. The atoms are otherwise free. A barrier is its top over the starting state. That top wasn't tested for a second unstable direction, so a lower way may lie beside it. The polarisation is half the charge that a reversal moves along c, by Berry phases. Those phases, and the images' and the reversed state's energies, are at (¼, ¼, ¼). The steepest slope is the field along c at which the band's own path would run downhill throughout. Nothing is relaxed in a field, so it only estimates the intrinsic coercive field. Real films switch by nuclei and moving walls, at lower fields. The free path holds no atoms, and its barrier depends on the cell's size. It was searched with PET-MAD, on which its way between the saddles rests. The other methods have only the saddle that is highest in the main one.", "known_errors": ["The checks against measurements give mean differences, for r²SCAN+rVV10 unless another method is named. Our marks were set beforehand. A value's is in brackets, and changes between compositions or stresses have to be within 50% of their size, with 80% going the right way.", "The polarisation, against the remanent one of AlScN, AlBN, AlYN, AlGdN, GaScN and ZnMgO films: 7% off on 15 values (mark 10%); the changes are 37% off; 6 of 6 go the right way. This met our marks.", "The steepest slope of a uniform reversal's energy against its polarisation, in stress-free cells, against alloy films' coercive fields: 4.0 times as large on 9 values (mark 50%). This missed our marks. In clamped AlScN it's 6 times. Films switch by nuclei and moving walls.", "That slope's relative changes, against those of coercive fields: the changes are 39% off; 12 of 14 go the right way. This met our marks.", "Barriers have no measured values. Other dopants weren't checked, nor the effects of vacancies.", "VASP's r²SCAN+rVV10 differs by 1% on 6 barriers (of 228 meV per formula unit on average).", "In undoped crystals, on 24 barriers (of 409 meV per formula unit on average), the differences from the RPA are 3% for r²SCAN+rVV10, 4% for r²SCAN, 8% for PBEsol, 4% for LDA and 2% for HSE06.", "The free path is searched twice, the second time harder, and the lower sound one is kept. ", "Our DFT code warns that the Berry phases' mesh is coarse, but 2×2×4 k-points changed 7 polarisations by 0.2% at most.", "Another quasi-random arrangement of the dopants changed 12 uniform barriers by 4% on average, and 19 meV per formula unit at most."], "starting_state": {"r²SCAN+rVV10": {"a_A": 3.882, "c_A": 6.326, "c_over_a": 1.629, "mean_u": 0.3761, "least_and_most_buckling_of_a_column_A": [0.72, 0.83], "volume_per_cation_site_A3": 41.29, "by_element": {"Zn": {"coordination": 4.0, "bond_A": 2.341, "bader_charge_e": 0.97}, "Mg": {"coordination": 4.0, "bond_A": 2.427, "bader_charge_e": 1.68}, "S": {"coordination": 4.0, "bond_A": 2.373, "bader_charge_e": -1.27}}}, "gap_eV": {"r²SCAN+rVV10": 3.23, "HSE06": 3.87}}, "uniform_reversal": {"by the layered hexagonal structure": {"motion": "Each buckled layer flattens, and buckles the other way.", "barrier_meV_per_formula_unit": {"r²SCAN+rVV10": 228.7, "r²SCAN": 236.6, "PBEsol": 208.5, "LDA": 218.9, "HSE06": 228.7}, "polarisation_uC_per_cm2": {"r²SCAN+rVV10": 60.4, "r²SCAN": 59.9, "PBEsol": 60.4, "LDA": 61.9}, "steepest_slope_as_a_field_there_and_back_MV_per_cm": {"r²SCAN+rVV10": [28.7, 28.7], "r²SCAN": [29.8, 29.8], "PBEsol": [26.9, 27.0], "LDA": [28.4, 28.5]}, "reversed_state's_energy_meV_per_formula_unit": {"r²SCAN+rVV10": -0.1, "r²SCAN": -0.1, "PBEsol": -0.1, "LDA": -0.1}, "r²SCAN+rVV10": {"anions'_mean_travel_against_the_cations_A": 1.567, "effective_charge_of_an_anion_over_that_travel_e": -1.99, "images": {"charge_switched_uC_per_cm2": [0.0, 2.3, 5.7, 10.8, 18.5, 29.8, 44.4, 60.4, 76.3, 90.7, 102.1, 109.8, 114.9, 118.4, 120.7], "energy_meV_per_formula_unit": [0.0, 8.7, 33.1, 69.7, 115.5, 166.4, 210.9, 229.1, 211.1, 166.9, 116.2, 70.5, 33.4, 8.7, -0.1], "largest_force_left_eV_per_A": 0.03}}, "top": {"r²SCAN+rVV10": {"a_A": 4.087, "c_A": 5.523, "c_over_a": 1.351, "mean_u": 0.5, "least_and_most_buckling_of_a_column_A": [0.0, 0.0], "volume_per_cation_site_A3": 39.95, "by_element": {"Zn": {"coordination": 3.7, "bond_A": 2.352, "bader_charge_e": 1.01}, "Mg": {"coordination": 4.5, "bond_A": 2.492, "bader_charge_e": 1.69}, "S": {"coordination": 4.0, "bond_A": 2.408, "bader_charge_e": -1.29}}}, "gap_eV": {"r²SCAN+rVV10": 2.16, "HSE06": 2.81}}}}, "lowest_free_path_found": {"search": "PET-MAD relaxed 10 paths, towards 1 reversed state. The one that was kept, by its r²SCAN+rVV10 top, began as the route by the layered hexagonal structure, taken by single columns. It has 22 high summits in PET-MAD, of which r²SCAN+rVV10 refined 1.", "barrier_meV_per_formula_unit": {"r²SCAN+rVV10": 70.4, "r²SCAN": 64.8, "PBEsol": 64.5, "LDA": 71.4, "HSE06": 60.0}, "r²SCAN+rVV10": {"barrier_eV_per_cell": 3.38, "barrier_over_the_lowest_uniform_one": 0.31, "columns_at_the_top": {"under a fifth of the way": 9, "on their way": 1, "over four fifths of the way": 14}}, "top": {"r²SCAN+rVV10": {"a_A": 3.909, "c_A": 6.378, "c_over_a": 1.632, "mean_u": 0.5241, "least_and_most_buckling_of_a_column_A": [-0.85, 0.83], "volume_per_cation_site_A3": 42.2, "by_element": {"Zn": {"coordination": 3.9, "bond_A": 2.337, "bader_charge_e": 0.98}, "Mg": {"coordination": 4.0, "bond_A": 2.427, "bader_charge_e": 1.68}, "S": {"coordination": 3.9, "bond_A": 2.371, "bader_charge_e": -1.27}}}, "gap_eV": {"r²SCAN+rVV10": 3.04, "HSE06": 3.68}}}, "changes": {"from": "ZnS, stress-free", "the barrier to uniform reversal by the layered hexagonal structure, in meV per formula unit": {"r²SCAN+rVV10": -121.0, "r²SCAN": -112.3, "PBEsol": -132.7, "LDA": -142.7, "HSE06": -106.4, "methods_agree_on_the_sign": "yes"}, "the barrier on the lowest free path found, in meV per formula unit": {"r²SCAN+rVV10": -17.4, "r²SCAN": -16.1, "PBEsol": -16.4, "LDA": -18.7, "HSE06": -13.7, "methods_agree_on_the_sign": "yes"}, "the polarisation that reverses by the layered hexagonal structure, in μC/cm²": {"r²SCAN+rVV10": -3.8, "r²SCAN": -3.6, "PBEsol": -4.0, "LDA": -4.2, "methods_agree_on_the_sign": "yes"}}, "r²SCAN+rVV10_structure_at_the_top_by_the_layered_hexagonal_structure": {"cell_A": [[12.261, 0.0, 0.0], [0.0, 14.158, 0.0], [0.0, 0.0, 11.046]], "fractional_positions": {"Zn": "0.0004 0.0072 0.9726; 0.1639 0.2458 0.9724; 0.9943 0.0001 0.4652; 0.1623 0.2503 0.4665; 0.9943 0.1697 0.7161; 0.1567 0.4141 0.7195; 0.0013 0.6720 0.2085; 0.1655 0.9193 0.2219; 0.9931 0.5003 0.4643; 0.9963 0.6667 0.7288; 0.1610 0.9207 0.7162; 0.3355 0.1647 0.2183; 0.4959 0.4113 0.2174; 0.5059 0.2487 0.4764; 0.5017 0.7476 0.9702; 0.5014 0.9196 0.2231; 0.5062 0.9150 0.7147; 0.8338 0.2512 0.9846; 0.6743 0.0006 0.4686; 0.8335 0.2492 0.4543; 0.6756 0.1647 0.7245; 0.8342 0.4163 0.7204; 0.6645 0.5004 0.9731; 0.8354 0.9124 0.2089; 0.6707 0.4971 0.4658; 0.8345 0.7493 0.4677; 0.6739 0.6682 0.7162; 0.8368 0.9194 0.7292", "Mg": "0.0025 0.1620 0.2228; 0.1654 0.4140 0.2184; 0.9973 0.4959 0.9727; 0.1662 0.7566 0.9659; 0.1593 0.7524 0.4712; 0.3339 0.9986 0.9628; 0.5024 0.2505 0.9626; 0.3348 0.0059 0.4740; 0.3312 0.1664 0.7197; 0.5055 0.4159 0.7201; 0.3318 0.4989 0.9669; 0.3334 0.6686 0.2242; 0.3309 0.4944 0.4714; 0.5063 0.7524 0.4682; 0.3322 0.6679 0.7138; 0.6699 0.9974 0.9696; 0.6663 0.1639 0.2153; 0.8297 0.4202 0.2183; 0.8336 0.7499 0.9691; 0.6652 0.6664 0.2206", "S": "0.9971 0.9924 0.2227; 0.1750 0.2420 0.2250; 0.9972 0.1654 0.4642; 0.1538 0.4150 0.4585; 0.9992 0.0057 0.7151; 0.1552 0.2527 0.7140; 0.9981 0.1696 0.9749; 0.1658 0.4071 0.9795; 0.9986 0.5103 0.2114; 0.1625 0.7545 0.2197; 0.9917 0.6620 0.4755; 0.1609 0.9237 0.4657; 0.9973 0.4991 0.7255; 0.1587 0.7561 0.7173; 0.0031 0.6651 0.9619; 0.1596 0.9251 0.9725; 0.3360 0.0014 0.2199; 0.4930 0.2502 0.2130; 0.3352 0.1778 0.4814; 0.5077 0.4120 0.4814; 0.3335 0.9909 0.7169; 0.5123 0.2423 0.7260; 0.3272 0.1688 0.9566; 0.5043 0.4207 0.9559; 0.3391 0.4976 0.2209; 0.4984 0.7589 0.2297; 0.3315 0.6666 0.4718; 0.5097 0.9253 0.4742; 0.3215 0.4939 0.7175; 0.5108 0.7493 0.7088; 0.3376 0.6705 0.9662; 0.5009 0.9081 0.9636; 0.6696 0.9909 0.2120; 0.8359 0.2507 0.2222; 0.6686 0.1647 0.4600; 0.8339 0.4142 0.4641; 0.6707 0.0017 0.7261; 0.8327 0.2520 0.7167; 0.6744 0.1678 0.9798; 0.8240 0.4136 0.9747; 0.6534 0.4946 0.2226; 0.8391 0.7513 0.2109; 0.6765 0.6618 0.4581; 0.8328 0.9135 0.4739; 0.6777 0.5064 0.7163; 0.8330 0.7529 0.7260; 0.6608 0.6633 0.9787; 0.8442 0.9205 0.9642"}}, "run_times": ["one route's r²SCAN+rVV10 relaxations and elastic bands in our DFT code, with starts and steps from PET-MAD (96 atoms): 1,119 s on 8 vCPUs (AMD EPYC 9755).", "a search for paths with PET-MAD, and its r²SCAN+rVV10 saddles in our DFT code, 2 runs (96 atoms): 1,513 to 5,498 s each on 16 vCPUs (AMD EPYC 9755, Intel Xeon 6975P-C).", "r²SCAN+rVV10 single points in our DFT code, with a search for lower electronic states and Bader charges (96 atoms): 975 s on 8 vCPUs (AMD EPYC 9755).", "the phases, bands and saddle relaxed again in r²SCAN, in our DFT code, with steps from PET-MAD (96 atoms): 1,099 s on 8 vCPUs (AMD EPYC 9755).", "r²SCAN single points in our DFT code, with a search for lower electronic states (96 atoms): 303 s on 8 vCPUs (AMD EPYC 9755).", "the phases, bands and saddle relaxed again in PBEsol, in our DFT code, with steps from PET-MAD (96 atoms): 814 s on 8 vCPUs (AMD EPYC 9755).", "PBEsol single points in our DFT code, with a search for lower electronic states (96 atoms): 300 s on 8 vCPUs (AMD EPYC 9755).", "the phases, bands and saddle relaxed again in LDA, in our DFT code, with steps from PET-MAD (96 atoms): 970 s on 8 vCPUs (AMD EPYC 9755).", "LDA single points in our DFT code, with a search for lower electronic states (96 atoms): 317 s on 8 vCPUs (AMD EPYC 9755).", "HSE06 single points in our DFT code, with a search for lower electronic states (96 atoms): 72 s on one H100.", "r²SCAN+rVV10 single points in our DFT code, with a search for lower electronic states and Berry phases (96 atoms): 314 s on 8 vCPUs (AMD EPYC 9755).", "r²SCAN single points in our DFT code, with a search for lower electronic states and Berry phases (96 atoms): 448 s on 8 vCPUs (AMD EPYC 9755).", "PBEsol single points in our DFT code, with a search for lower electronic states and Berry phases (96 atoms): 277 s on 8 vCPUs (AMD EPYC 9755).", "LDA single points in our DFT code, with a search for lower electronic states and Berry phases (96 atoms): 244 s on 8 vCPUs (AMD EPYC 9755)."]}